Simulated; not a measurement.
{"formula": "Hf2Ni2Sb", "space_group": "P4/mbm", "property": "plasma frequency and Fermi velocity", "method": {"name": "r²SCAN", "program": "The DFT code and BoltzTraP2 26.3.1", "known_error": "In our tests on 28 metals, its plasma frequencies missed the measured ones by 13% in the median and were mostly too high, most of all in the magnets Fe and FeSn, at 1.7 and 2.6 times the measured."}, "notes": ["BoltzTraP2 interpolated the bands from 1980 irreducible k-points. The sums over the Fermi surface are at 300 K, without spin–orbit coupling. The plasma frequency is Drude's, unscreened. All electrons are taken to have one mean free path λ, which isn't calculated. Correlations that make electrons heavier are left out."], "structure": {"cell": {"a": 6.754, "c": 3.671}, "sites": [["Hf", "4g", 0.1655, 0.6655, 0], ["Ni", "4h", 0.3736, 0.8736, 0.5], ["Sb", "2b", 0, 0, 0.5]], "relaxed_in": "r²SCAN", "starting_structure": "a calculated one from the Open Quantum Materials Database"}, "values": {"plasma_frequency_eV": 3.15, "rms_fermi_velocity_1e5_m_per_s": 4.4, "resistivity_times_mean_free_path_1e-16_ohm_m2": 23.4, "lowest_plasma_frequency_eV": 2.4, "highest_plasma_frequency_eV": 4.26, "resistivity_times_mean_free_path_along_best_axis_1e-16_ohm_m2": 13.7, "resistivity_times_mean_free_path_along_worst_axis_1e-16_ohm_m2": 36.2}, "ground_state": {"method": "r²SCAN", "program": "dft", "energy_above_hull_meV_per_atom": 21, "magnetic_order": "none"}, "notes_on_the_results": {"notes": ["The plasma frequency is 2.40 eV in the ab plane and 4.26 along c, with a root mean square of 3.15. On their own k-mesh, these sums have 0.33 states per eV and atom at the Fermi level.", "The resistivity times λ is 36.2 × 10⁻¹⁶ Ω m² in the ab plane and 13.7 along c, with a harmonic mean of 23.4."]}, "run_times": {"this_property": ["r²SCAN single point with band energies (10 atoms, 252 k-points, bands at 60 k-points): 31 s on 4 vCPUs (Intel Xeon).", "r²SCAN single point with band energies, 9 runs (10 atoms, 252 k-points): from 8 s (bands at 315 k-points) to 43 s (bands at 990 k-points) on 16 vCPUs, summing to 3.1 min.", "BoltzTraP2, band interpolation and Boltzmann transport, 5 runs (10 atoms): from 3 s (7 bands, 60 irreducible k-points) to 32 s (8 bands, 1,980 irreducible k-points) on 4 vCPUs (AMD EPYC), summing to 56 s.", "Together these used 56 vCPU-minutes."]}}